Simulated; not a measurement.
{"formula": "PbSiO3", "space_group": "P2/c", "property": "relaxed structure and ground state", "method": {"name": "rev-vdW-DF2", "program": "VASP 6.6.1", "in_general": "The crystal is relaxed with density functional theory in VASP, a plane-wave PAW code, using rev-vdW-DF2, a nonlocal van der Waals functional, with spin. DFT starts from a learned potential's guess (PET-MAD or PET-OMat) where that lies near the starting structure, and from the starting structure too where the guess goes far. A few collinear magnetic orders are tried wherever a moment survives, and the relaxation keeps the starting symmetry unless such an order lowers it. All this is at 0 K, for perfectly ordered crystals, without zero-point energy, spin–orbit coupling or a Hubbard U. VASP gives the energies, forces and stresses, and our own optimiser moves the atoms and the cell, with the stress corrected for the finite cutoff.", "caveats": ["Spin–orbit coupling, which is left out, may narrow this gap. In our tests on 186 insulators with lead, pooled over methods from PBE and r²SCAN to hybrids and G₀W₀, it took 0.3 eV off the gap in the median, and up to 1.4."]}, "values": {"volume_Å3_per_atom": 15.04, "density_g_per_cm3": 6.26, "formation_energy_eV_per_atom": -2.272, "band_gap_eV": 3.02, "least_direct_gap_eV": 3.06, "magnetic_order": "none"}, "structure": {"cell": {"a": 11.239, "b": 7.068, "c": 13.044, "beta": 119.45}, "sites": [["Pb", "4g", 0.1281, 0.4343, 0.174], ["Pb", "4g", 0.1954, 0.1971, 0.9019], ["Pb", "4g", 0.44, 0.1157, 0.35], ["Si", "4g", 0.1377, 0.0934, 0.6103], ["Si", "4g", 0.2491, 0.3189, 0.4644], ["Si", "4g", 0.4638, 0.3743, 0.8464], ["O", "2a", 0, 0, 0], ["O", "2f", 0.5, 0.7289, 0.25], ["O", "4g", 0.0957, 0.2124, 0.696], ["O", "4g", 0.1381, 0.4514, 0.3571], ["O", "4g", 0.1838, 0.2661, 0.5501], ["O", "4g", 0.2458, 0.0771, 0.1692], ["O", "4g", 0.2847, 0.127, 0.4168], ["O", "4g", 0.3637, 0.4449, 0.2894], ["O", "4g", 0.3867, 0.4489, 0.5445], ["O", "4g", 0.4011, 0.2103, 0.8941]], "relaxed_in": "rev-vdW-DF2", "starting_structure": "a measured one from the Crystallography Open Database", "before_relaxation": {"space_group": "P2/c", "cell": {"a": 11.23, "b": 7.08, "c": 12.951, "beta": 119.57}, "sites": [["Pb", "4g", 0.1292, 0.4333, 0.1739], ["Pb", "4g", 0.199, 0.1959, 0.9001], ["Pb", "4g", 0.4373, 0.1143, 0.3469], ["Si", "4g", 0.1378, 0.093, 0.6086], ["Si", "4g", 0.2494, 0.3176, 0.4616], ["Si", "4g", 0.4641, 0.3746, 0.8461], ["O", "2a", 0, 0, 0], ["O", "2f", 0.5, 0.7249, 0.25], ["O", "4g", 0.1005, 0.2065, 0.6964], ["O", "4g", 0.1399, 0.4503, 0.3538], ["O", "4g", 0.1842, 0.2542, 0.5424], ["O", "4g", 0.2501, 0.0735, 0.171], ["O", "4g", 0.289, 0.1272, 0.4159], ["O", "4g", 0.3626, 0.4442, 0.2868], ["O", "4g", 0.3838, 0.4403, 0.5419], ["O", "4g", 0.3999, 0.2125, 0.8929]]}}, "measured": ["Measured at an unlisted temperature: a = 11.230 Å, b = 7.080 Å, c = 12.951 Å and β = 119.57° (Boucher and Peacor, Zeitschrift für Kristallographie 126, 98, 1968; COD 9008141). The relaxed volume is 0.8% larger. In the measured cell, the relaxed fractional coordinates put every atom within 0.14 Å of its measured place."], "notes_on_the_results": {"notes": ["Relaxed PbSiO₃: space group P2/c, 60 atoms in the primitive cell, 15.04 Å³ per atom, 6.26 g/cm³", "Neighbours: Pb1 has 6 O at 2.32 to 2.91 Å [2 more O at 3.49 to 3.52 Å]. Pb2 and Pb3 have 5 O (4 at 2.30 to 2.56 and 1 at 2.87 to 2.99 Å) [1 more O at 3.23 to 3.24 Å]. Si1, Si2 and Si3 have 4 O at 1.61 to 1.67 Å [SiO₄ tetrahedron, angles 102 to 117°]. O1 has 2 Si at 1.65 Å (180° apart). O2 and O9 have 2 Si at 1.65 to 1.67 Å (127 to 128° apart). O3 and O10 have 1 Si at 1.63 to 1.64 Å and 3 Pb (2 at 2.35 to 2.56 and 1 at 2.87 to 2.99 Å). O4 has 1 Si at 1.64 Å and 3 Pb (1 at 2.34, 1 at 2.56 and 1 at 2.82 Å). O5 has 2 Si at 1.65 and 1.67 Å (146° apart) and 1 Pb at 2.91 Å. O6 has 1 Si at 1.61 Å and 2 Pb at 2.31 and 2.86 Å. O7 and O8 have 1 Si at 1.62 Å and 2 Pb at 2.30 to 2.47 Å. The shortest Si–Si distance is 2.97 Å, Pb–Si 3.43 Å and Pb–Pb 3.48 Å.", "Formation energy: −2.272 eV per atom, from fcc Pb (space group Fm-3m), Si (space group Fd-3m) and O₂ molecules.", "Magnetism: no moments survive from a start with parallel spins.", "Band gap (rev-vdW-DF2): 3.02 eV, indirect, from a point near k = (0.03, 0.5, −0.44) to the zone-boundary point k = (0, 0.5, 0). At their nearest, the two edges' k-points lie 0.24 Å⁻¹ apart. The least direct gap is 3.06 eV, at a point near k = (0.05, 0.5, −0.18). Spin–orbit coupling, which is left out, may narrow this gap. In our tests on 186 insulators with lead, pooled over methods from PBE and r²SCAN to hybrids and G₀W₀, it took 0.3 eV off the gap in the median, and up to 1.4. Here k is in the reciprocal axes of the conventional cell."]}, "run_times": {"this_calculation": ["The learned potential PET-MAD, first guess at the structure, which DFT may not use (60 atoms): 14 s on 4 vCPUs (Intel Xeon).", "VASP, rev-vdW-DF2 single point, 2 runs (60 atoms): 6.4 min (9 k-points, spin-polarised, light settings) and 10 min (24 k-points) on 32 vCPUs (Intel Xeon).", "The learned potential PET-OMat, finite-difference Hessian to precondition DFT's relaxation (60 atoms): 16 s on 4 vCPUs (AMD EPYC).", "VASP, rev-vdW-DF2 relaxation (60 atoms, 9 k-points, 4 steps): 15 min on 32 vCPUs (Intel Xeon).", "VASP, rev-vdW-DF2 single point with band energies (60 atoms, 12 k-points, bands at 122 k-points): 61 min on 32 vCPUs (Intel Xeon).", "Together these used 50 vCPU-hours."]}}